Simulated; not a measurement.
{"property": "capture of carriers at a defect's level", "host": "wurtzite GaN", "formula": "GaN", "space_group": "P6_3mc", "defect": "Al on a site of Ga next to Mn on a site of Ga", "symbol": "Al_Ga–Mn_Ga", "level": "(+1/0)", "series": ["Capture at the levels of Al_Ga–Mn_Ga in wurtzite GaN", "Capture at the (+1/0) level of Al_Ga in wurtzite GaN, alone and with a neighbouring defect", "Capture at the (+1/0) level of Mn_Ga in wurtzite GaN, alone and with a neighbouring defect"], "method": "Every value is calculated by DFT, and not measured, in our plane-wave PAW DFT code. Each is under its method's name: the screened hybrid HSE06; DD-r²SCAN, which is r²SCAN with a share of 1/ε∞ = 0.184 of unscreened exact exchange; the middle-range hybrid HISS; or plain r²SCAN, whose gap is too narrow. The cell has 156 sites, on r²SCAN's lattice, with one mean-value k-point and smooth cutoffs centred on 480 eV (HSE06 and HISS) and 510 eV (DD-r²SCAN and r²SCAN). Each charge's start came from a search of many sites, shapes and spins in r²SCAN and HSE06, on an earlier build. HSE06 relaxed those starts. To find two states that a downhill path joins, one charge's structure is then given the other charge and relaxed. Each method relaxed both states at those spins, and followed each along the line through the minima, with closed shells kept unpolarised. Lower electronic states were searched for at both minima's structures, and not at the other points. The points take a looser SCF tolerance than the default, which moved a test's energy by under 0.2 meV. Where the carrier leaves its orbital on the defect, the difference of the two curves is extended as a straight line. Levels have Kumagai and Oba's correction (Phys. Rev. B 89, 195205), and count from that method's own band edges. The ions beyond the cell are added, as a second vibration that a point charge displaces, to the relaxation energies, Huang–Rhys factors, light, barriers and cross-sections. Cross-sections follow Alkauskas, Yan and Van de Walle (Phys. Rev. B 90, 075202), on each method's anharmonic curves. All take HSE06's electron–phonon coupling with the bands within 26 meV of the edge, uncorrected for the cell's charge, and a point charge's Sommerfeld factor at HSE06's harmonic mean mass. That analysis is by our own code. There is no spin–orbit coupling, dispersion term, vibrational entropy or narrowing of the gap by vibrations.", "lab_check": {"result": "This kind missed most of the marks that were set before it was compared with measurements. Only its levels passed. The figures are HSE06's, mostly for Si, Ge and GaN, and no gate oxide or silicon nitride was checked.", "levels": "Passed in HSE06 and DD-r²SCAN, and missed in the other two. 55 of 57 were found, and missed by 0.13 eV on average (10% of the gap), and by up to 0.67. DD-r²SCAN's missed by 0.13, HISS's by 0.18 and r²SCAN's by 0.28. Differences within a host missed by 0.14 eV, which is 90% of their mean size, though those over 0.2 eV had the right sign in 93% of pairs. The only three in oxides (Ga₂O₃ and ZnO) were all about 0.4 eV too shallow (34 to 71% of their depth). HSE06's gaps of GaN and AlN are 8% too narrow, and the other hybrids' 5 to 16% too wide. Oxides' gaps may be further off.", "relaxation_energies": "Missed. 20 were too large by 0.17 eV on average (53% of the measured mean), as an offset and not a factor, and the other hybrids' were larger still. In GaN about 0.07 eV of that comes from how the measured ones are defined. Changes within a host were good to 28%, and those over 0.1 eV had the right sign in 96% of pairs. Ten phonon energies were 37% too low, largely as they leave out the ions beyond the cell.", "light": "Missed. All 16 energies were too low, by 0.45 eV on average (17%; DD-r²SCAN's missed by 12% and HISS's by 11%) and by up to 1.3 in ZnO, though changes over 0.2 eV within a host all had the right sign. Ten widths in GaN were within 11% on average, but their order was unreliable.", "cross_sections": "Missed badly. 30 of 44 got a value. The 16 that release under three times their relaxation energy were off by a median factor of 10, and by up to 10⁵. The other 14 were off by a median factor of about 6,000, and by up to 10¹⁰ or more, nearly all too low, as were all 7 at attractive centres.", "barriers": "Missed. The cross-sections' own had a value for only 11, which missed by 0.02 eV on average, or as much as their size. Of the 16 classical barriers on the curves, 8 were under 0.1 eV, and the rest were 0.12 to 2.3 eV. So a high barrier or a small cross-section here doesn't show that the real capture is slow."}, "known_error": "A random sample, of 69 levels of 25 defects, was repeated in HSE06 in a cell about twice as large, at one k-point. In gaps over 2 eV the levels moved by 0.3% of the gap on average, the relaxation energies by 1.5% of their mean and the barriers by 5% of theirs. In narrower gaps those were 1.3%, 7% and 27%, the last mostly in a few cases. Cross-sections typically moved under twofold, but at worst by over 10⁵ (in Ge). By the later, fuller set of those repeats, about one in nine distances between the minima, and one in seven Huang–Rhys factors, moved by 10% or more. Searching 26 crossings in all coordinates changed their barriers by about 20% of their mean, and lowered 5 by over 0.1 eV. In a small cell, VASP's HSE06 repeated 172 sums of the two relaxation energies to 0.3% of their mean in the wider gaps, and to 0.5% in the narrower. In one more it ended in another electronic state, and was 55% higher. A barrier that rests on an extended curve is rough. Searching 61 defects again, with three times the random moves, found a lower state at 7 of their 183 stable charges (4%).", "definitions": "Q is the mass-weighted distance along the straight line from the higher charge's minimum (x = 0) to the lower's (x = 1). A charge's relaxation energy is its energy at the other's structure above its own minimum. Its phonon energy is from the cell's curvature along Q about that minimum, and its Huang–Rhys factor counts the phonons in its relaxation. A barrier on the curves is the least classical energy at which the two states meet, with the carrier at its band's edge. Tunnelling or a crossing off the line can make a real activation energy far lower, and a repulsive centre's field adds to it. Marcus's is (released − λ)²/4λ, for the mean relaxation energy λ, where the two are within twofold. A capture is inverted if it releases more than the final charge's relaxation energy. Light's energies are vertical ones, between the level and that band's edge. They're given where they lie in the gap and both charges keep the carrier on the defect, and don't show that it glows. A width is at half height, for a Gaussian. It takes one vibration along the line for all those in the cell, and so is narrower than they would give wherever soft and stiff ones both take part. A cross-section is for direct capture by many phonons alone, into one final structure, and is the coefficient over √(3kT/m), with the density-of-states mass. It leaves out capture through excited or hydrogen-like states, other vibrations, Auger capture and light, so a real one can be far larger. The carrier is taken to be in its band, though many oxides trap holes by themselves. A host's atom between the sites, with an empty site beside it, has sometimes just swung aside by about 1 Å, with its bonds whole. A small v is a vacancy.", "notes_with_values_in_HSE06_unless_they_name_another_method": ["Some of these results are doubtful; see the notes after them."], "band_gap_eV": {"HSE06": 3.21, "DD-r²SCAN": 3.69, "HISS": 4.06, "r²SCAN": 2.36}, "level_above_valence_band_eV": {"HSE06": 0.84, "DD-r²SCAN": 1.01, "HISS": 0.84, "r²SCAN": 0.76}, "distance_between_the_minima_u½Å": {"HSE06": 1.32, "DD-r²SCAN": 1.32, "HISS": 1.32, "r²SCAN": 1.29}, "longest_move_of_an_atom_Å": {"HSE06": 0.13, "DD-r²SCAN": 0.13, "HISS": 0.13, "r²SCAN": 0.13}, "part_of_each_relaxation_energy_from_ions_beyond_the_cell_eV": 0.14, "states": [{"charge": 1, "net_spin_μB": 3, "structure_in_HSE06": "One Al lies on a 4-fold site of Ga, with 4 N at 1.89 to 1.90 Å. Those two atoms are 3.19 Å apart.", "relaxation_energy_eV": {"HSE06": 0.6, "DD-r²SCAN": 0.59, "HISS": 0.59, "r²SCAN": 0.56}, "phonon_energy_meV": {"HSE06": 49, "DD-r²SCAN": 49, "HISS": 49, "r²SCAN": 49}, "Huang_Rhys_factor": {"HSE06": 11.0, "DD-r²SCAN": 11.0, "HISS": 11.0, "r²SCAN": 10.0}}, {"charge": 0, "net_spin_μB": 4, "structure_in_HSE06": "One Mn lies on a 4-fold site of Ga, with 4 N at 1.94 to 2.02 Å. One Al lies on a 4-fold site of Ga, with 4 N at 1.88 to 1.90 Å. Those two atoms are 3.20 Å apart.", "relaxation_energy_eV": {"HSE06": 0.71, "DD-r²SCAN": 0.71, "HISS": 0.75, "r²SCAN": 0.64}, "phonon_energy_meV": {"HSE06": 51, "DD-r²SCAN": 51, "HISS": 53, "r²SCAN": 50}, "Huang_Rhys_factor": {"HSE06": 13.0, "DD-r²SCAN": 13.0, "HISS": 13.0, "r²SCAN": 12.0}}], "electron_capture": {"reaction": "Al_Ga–Mn_Ga(+1) + e⁻ → Al_Ga–Mn_Ga(0)", "centre": "attractive", "energy_released_eV": {"HSE06": 2.37, "DD-r²SCAN": 2.68, "HISS": 3.22, "r²SCAN": 1.6}, "barrier_rests_on_an_extended_curve_in": "HSE06, DD-r²SCAN, HISS and r²SCAN", "Marcus's_barrier_eV": {"HSE06": 1.12, "DD-r²SCAN": 1.59, "HISS": 2.42, "r²SCAN": 0.41}, "emitted_light_eV": {"HSE06": 1.66, "DD-r²SCAN": 1.97, "HISS": 2.47, "r²SCAN": 0.96}, "its_width_at_0_K_eV": {"HSE06": 0.5, "DD-r²SCAN": 0.51, "HISS": 0.53, "r²SCAN": 0.47}, "absorbed_light_that_frees_the_carrier_eV": {"HSE06": 2.97, "DD-r²SCAN": 3.27, "HISS": 3.81, "r²SCAN": 2.16}, "doubts_on_the_cross_section": "In HSE06 the capture releases over three times its relaxation energy, where one vibration gives far too little, and other routes usually take over. The coupling along the line is very weak, as it is where symmetry forbids it, so other vibrations, or a band just past the edge, may carry the capture. An attractive centre often captures much faster through its hydrogen-like states.", "direct_multiphonon_cross_section_at_300_K_cm²": {"HSE06": 2.4e-24, "DD-r²SCAN": "under 1e-24", "HISS": "under 1e-24", "r²SCAN": 3.1e-20}, "in_HSE06": {"coupling_eV_per_u½Å": 0.0012, "coupling_taken_at": "Al_Ga–Mn_Ga(0)", "Sommerfeld_factor_at_300_K": 7.4, "coefficient_at_300_K_cm³_per_s": 6.3e-17, "cross_section_cm²": {"150 K": "under 1e-24", "450 K": 1.4e-23}, "its_activation_energy_near_300_K_eV": 0.08}}, "hole_capture": {"reaction": "Al_Ga–Mn_Ga(0) + h⁺ → Al_Ga–Mn_Ga(+1)", "centre": "neutral", "energy_released_eV": {"HSE06": 0.84, "DD-r²SCAN": 1.01, "HISS": 0.84, "r²SCAN": 0.76}, "barrier_rests_on_an_extended_curve_in": "HSE06, DD-r²SCAN and r²SCAN", "barrier_on_the_curves_eV": {"HSE06": 0.03, "DD-r²SCAN": 0.09, "HISS": 0.04, "r²SCAN": 0.02}, "Marcus's_barrier_eV": {"HSE06": 0.01, "DD-r²SCAN": 0.05, "HISS": 0.01, "r²SCAN": 0.01}, "emitted_light_eV": {"HSE06": 0.24, "DD-r²SCAN": 0.42, "HISS": 0.25, "r²SCAN": 0.2}, "absorbed_light_that_frees_the_carrier_eV": {"HSE06": 1.55, "DD-r²SCAN": 1.72, "HISS": 1.59, "r²SCAN": 1.41}, "direct_multiphonon_cross_section_at_300_K_cm²": {"HSE06": 1.3e-14, "DD-r²SCAN": 3.8e-15, "HISS": 1.2e-14, "r²SCAN": 1.5e-14}, "its_range_among_the_hybrids_in_decades": 0.5, "in_HSE06": {"coupling_eV_per_u½Å": 0.06, "coupling_taken_at": "Al_Ga–Mn_Ga(+1)", "Sommerfeld_factor_at_300_K": 1.0, "coefficient_at_300_K_cm³_per_s": 1.3e-07, "cross_section_cm²": {"150 K": 1.7e-14, "450 K": 1.1e-14}, "its_activation_energy_near_300_K_eV": -0.01}}, "agreement_between_methods": {"the_level_lies": {"in the gap's lower half": "HSE06, DD-r²SCAN, HISS and r²SCAN"}, "the_lower_barrier_on_the_curves_is": {"the hole's": "HSE06, DD-r²SCAN, HISS and r²SCAN"}, "the_electron's_capture_is": {"inverted": "HSE06, DD-r²SCAN, HISS and r²SCAN"}, "the_hole's_capture_is": {"inverted": "HSE06, DD-r²SCAN, HISS and r²SCAN"}, "range_of_λ_among_the_hybrids_as_percent_of_its_mean": 3}, "atoms_in_HSE06": {"orbital_that_takes_the_carrier": "By Löwdin's projections at x = 0.5 and one k-point, which can make like atoms differ, it has 39% on Mn1 (mostly d), 20% on N2 (mostly p) and 20% on N1 (mostly p), and 2% on the half of the atoms that is furthest from the defect.", "columns": "atom | place at x = 0, in Å from the defect's middle | move to x = 1, in Å | moments at x = 0 and 1, in μB | Bader charges likewise", "nearest_atoms": ["Mn1 | 0.80 0.46 1.30 | 0.02 0.01 0.01 | 2.95 3.67 | 1.66 1.57", "Al1 | -0.80 -0.46 -1.30 | 0.00 0.00 0.01 | 0.01 0.01 | 2.48 2.48", "N1 | 2.34 -0.40 0.72 | 0.08 -0.10 -0.01 | -0.06 0.03 | -1.52 -1.66", "N2 | 0.83 2.23 0.73 | -0.06 0.12 -0.02 | -0.06 0.04 | -1.53 -1.67", "N3 | -0.78 -2.25 -1.90 | 0.00 0.00 0.00 | 0.00 0.00 | -1.88 -1.88", "N4 | -2.34 0.45 -1.90 | 0.00 0.01 -0.01 | 0.00 0.00 | -1.88 -1.88", "N5 | 0.85 0.50 3.19 | 0.01 0.00 0.06 | -0.02 -0.01 | -1.56 -1.62", "N6 | 0.76 0.44 -1.91 | 0.01 0.01 0.02 | 0.00 0.00 | -1.88 -1.88", "N7 | -0.78 -0.46 0.60 | -0.04 -0.01 -0.02 | 0.08 0.07 | -1.85 -1.89", "Ga1 | 0.80 2.28 -1.30 | -0.01 0.02 0.04 | 0.01 0.01 | 1.68 1.68", "Ga2 | -0.81 3.22 1.34 | 0.00 0.03 -0.01 | 0.01 0.02 | 1.69 1.69", "Ga3 | 2.38 -2.31 1.34 | 0.03 -0.01 -0.01 | 0.01 0.02 | 1.69 1.69"]}, "curves_in_HSE06": {"columns": "x | Q in u½Å | the cell's energy in eV above its own minimum, of Al_Ga–Mn_Ga(+1) | of Al_Ga–Mn_Ga(0). Brackets mark a point that the curve leaves out, as one charge's electrons are changing their state there or before it, and a dash one that wasn't obtained.", "points": ["-2.07 | -2.73 | 2.616 | –", "-1.55 | -2.05 | 1.416 | –", "-1.05 | -1.38 | 0.617 | –", "-0.53 | -0.71 | 0.154 | (1.298)", "0.00 | 0.00 | 0.000 | 0.570", "0.25 | 0.33 | 0.031 | 0.318", "0.50 | 0.66 | 0.121 | 0.140", "0.75 | 0.99 | 0.264 | 0.035", "1.50 | 1.98 | (0.877) | 0.135", "2.06 | 2.72 | – | 0.591", "2.65 | 3.50 | – | 1.389", "3.28 | 4.33 | – | 2.585"]}, "host_crystal": {"primitive_cell_Å": ["3.1839 0.0000 0.0000", "-1.5920 2.7574 0.0000", "0.0000 0.0000 5.1846"], "supercell_matrix": [[3, -1, 1], [-2, -3, 2], [1, -2, -2]], "nearest_image_Å": 12.6, "means_over_directions_in_r²SCAN": {"optical_permittivity": 5.43, "static_permittivity": 9.95, "mean_longitudinal_optical_phonon_meV": 91}, "masses_of_one_band_and_valley_in_HSE06": {"electron": {"density_of_states": 0.2, "harmonic_mean": 0.2}, "hole": {"density_of_states": 1.4, "harmonic_mean": 0.51}}}, "notes_on_the_results": {"notes_with_values_in_HSE06_unless_they_name_another_method": ["This Al_Ga–Mn_Ga(+1) lies 0.03 eV above the lowest that was found at that charge. The level between the two charges' lowest states is at 0.87 eV from the valence band's edge."]}, "run_times": ["HSE06 relaxation and search for lower electronic states in our DFT code, 3 runs (156 atoms): 61 to 77 s each on one H100.", "HSE06 in our DFT code: both charges' relaxations, the points of both curves, and the searches for lower electronic states (156 atoms): 298 s on one H100.", "HSE06 relaxation of the perfect supercell, and band edges in the primitive cell, in our DFT code (156 atoms): 19 s on one H200.", "HSE06 electron–phonon couplings with the band edges in our DFT code (156 atoms): 179 s on one H100.", "DD-r²SCAN in our DFT code: both charges' relaxations, the points of both curves, and the searches for lower electronic states (156 atoms): 369 s on one H100.", "DD-r²SCAN relaxation of the perfect supercell, and band edges in the primitive cell, in our DFT code (156 atoms): 17 s on one H200.", "HISS in our DFT code: both charges' relaxations, the points of both curves, and the searches for lower electronic states (156 atoms): 449 s on one H100.", "HISS relaxation of the perfect supercell, and band edges in the primitive cell, in our DFT code (156 atoms): 28 s on one H200.", "r²SCAN in our DFT code: both charges' relaxations, the points of both curves, and the searches for lower electronic states (156 atoms): 1,500 s on 32 vCPUs (AMD EPYC 9755).", "r²SCAN relaxation of the perfect supercell, and band edges in the primitive cell, in our DFT code (156 atoms): 12 s on one H200."]}